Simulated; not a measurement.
{"formula": "Ba2YV2F11", "space_group": "P3_2", "property": "relaxed structure and formation energy", "method": {"name": "r²SCAN+U (U = 1 eV on V)", "program": "dft", "known_error": "On oxides and halides with a U in our tests, it missed measured formation enthalpies by 0.03 eV per atom and volumes by 1% on average. Its competing phases and elements may have used any of our builds. Put on one zero, their energies agreed within 0.13 meV per atom in nine of ten, but about one magnetic run in fifty ended in another state."}, "notes": ["The hull is built from a list of measured and predicted phases of these elements, in the same method. Most of those were relaxed by a learned potential and then loosely by DFT, which in a few left the potential's cell as it was.", "The energies of the metals with a U, and of O₂, F₂ and Cl₂, each have a shift that is fitted to measured formation enthalpies.", "In our tests on fluorides of Cr and Co, the method favoured the metal's higher valence by about 0.2 eV per metal atom, which bears on the energy above the hull.", "A label such as Ba1 counts that element's sites, in the structure's order.", "The formation energy is relative to bcc Ba, hcp Y (ferromagnetic in r²SCAN, unlike the real metal; the moments lower that metal by about 40 meV per Y atom), V's fitted energy and F₂'s fitted energy.", "In our tests on five chlorides and bromides, the gap in r²SCAN with a U was up to 1.5 eV too narrow. We have tested no fluoride, whose gap may be several eV too narrow.", "r²SCAN+U can choose the wrong magnetic order, or give one to a crystal that really has none."], "caution": "Some of these results are doubtful; see the notes after them.", "structure": {"cell": {"a": 7.802, "c": 13.522}, "sites": [["Ba", "3a", 0.0085, 0.1254, 0], ["Ba", "3a", 0.5079, 0.224, 0.79], ["Y", "3a", 0.2258, 0.5594, 0.223], ["V", "3a", 0.0549, 0.4293, 0.7356], ["V", "3a", 0.3277, 0.2807, 0.5658], ["F", "3a", 0.0299, 0.4159, 0.1039], ["F", "3a", 0.0439, 0.1449, 0.5076], ["F", "3a", 0.0576, 0.4965, 0.5856], ["F", "3a", 0.0716, 0.79, 0.0371], ["F", "3a", 0.1121, 0.5102, 0.8875], ["F", "3a", 0.2362, -0.0204, 0.6122], ["F", "3a", 0.2839, 0.5991, 0.3951], ["F", "3a", 0.3249, 0.1723, 0.1117], ["F", "3a", 0.3591, 0.369, 0.9268], ["F", "3a", 0.4326, 0.3257, 0.4225], ["F", "3a", 0.6019, 0.3427, 0.6087]], "relaxed_in": "r²SCAN+U (U = 1 eV on V)", "before_relaxation": {"source": "a calculated one from the Materials Project", "space_group": "P3_2", "cell": {"a": 7.954, "c": 13.808}, "sites": [["Ba", "3a", 0.006, 0.1441, 0], ["Ba", "3a", 0.5279, 0.2251, 0.8156], ["Y", "3a", 0.2009, 0.5342, 0.2536], ["V", "3a", 0.0726, 0.4503, 0.7586], ["V", "3a", 0.3282, 0.3005, 0.5976], ["F", "3a", 0.0339, 0.3842, 0.1316], ["F", "3a", 0.0378, 0.1767, 0.5517], ["F", "3a", 0.0505, 0.5343, 0.6113], ["F", "3a", 0.0755, 0.7512, 0.0733], ["F", "3a", 0.1409, 0.5163, 0.9104], ["F", "3a", 0.24, 0.0033, 0.6466], ["F", "3a", 0.2626, 0.5907, 0.418], ["F", "3a", 0.3115, 0.1433, 0.1357], ["F", "3a", 0.3886, 0.3715, 0.9551], ["F", "3a", 0.4198, 0.3258, 0.4529], ["F", "3a", 0.6107, 0.3768, 0.6362]]}}, "values": {"formation_energy_eV_per_atom": -3.764, "energy_above_hull_meV_per_atom": 83, "band_gap_eV": 2.73, "gap_is_direct": true, "least_direct_gap_eV": 2.73, "density_g_per_cm3": 4.71, "volume_Å3_per_atom": 14.85, "magnetic_order": "ferrimagnetic", "kind_of_order_is_decided_in_this_method": true, "net_moment_μB_per_formula_unit": 0.0, "dimensions_of_bonding": 3, "is_polar": true, "nearest_neighbours_Å": {"V–F": 2.03, "Y–F": 2.12, "Ba–F": 2.59}, "neighbours": {"Ba1": "10 F at 2.60 to 3.36 Å [1 more F at 3.73 Å]", "Ba2": "10 F at 2.59 to 3.14 Å [2 more F at 3.56 to 3.61 Å]", "Y": "7 F at 2.12 to 2.50 Å", "V1 and V2": "6 F at 2.03 to 2.18 Å [VF₆ octahedron, angles 77 to 115°]", "F1 and F9": "1 Y at 2.12 to 2.14 Å and 2 Ba at 2.60 to 2.81 Å", "F2": "1 V at 2.07 Å and 3 Ba (1 at 2.80, 1 at 2.83 and 1 at 2.88 Å)", "F3": "1 V at 2.09 Å, 1 Y at 2.20 Å and 1 Ba at 2.64 Å", "F4 and F10": "2 V at 2.05 to 2.09 Å (105 to 124° apart) and 2 Ba at 2.81 to 2.94 Å", "F5": "2 V at 2.13 and 2.18 Å, 1 Y at 2.22 Å and 1 Ba at 3.09 Å", "F6": "1 V at 2.18 Å, 1 Y at 2.22 Å and 2 Ba at 2.64 and 3.14 Å", "F7": "1 V at 2.14 Å and 2 Y at 2.36 and 2.50 Å", "F8": "1 V at 2.08 Å and 3 Ba (1 at 2.76, 1 at 2.82 and 1 at 3.36 Å)", "F11": "1 V at 2.03 Å and 2 Ba at 2.59 and 2.63 Å"}, "shortest_distances_of_other_pairs_Å": {"V–V": 3.26, "Y–V": 3.35, "Ba–V": 3.46, "Ba–Y": 3.98}, "lowest_mixture_of_other_formulas": [{"formula": "Ba4Y3F17", "space_group": "P1", "share_of_atoms": 0.5, "formation_energy_eV_per_atom": -4.39, "structure_is_from": "the Materials Project"}, {"formula": "Ba2V3F10", "space_group": "C2/m", "share_of_atoms": 0.312, "formation_energy_eV_per_atom": -3.486, "structure_is_from": "Alexandria"}, {"formula": "VF2", "space_group": "P4_2/mnm", "share_of_atoms": 0.188, "formation_energy_eV_per_atom": -2.998, "structure_is_from": "the Materials Project"}], "energy_above_that_mixture_meV_per_atom": 83}, "notes_on_the_results": {"notes": ["DFT reaches this structure both by itself and after a learned potential has taken the relaxation's first steps. No distortion of lower symmetry was looked for, except any that an order of spins or orbitals brings, so the crystal may be unstable against one.", "The crystal's relaxation moved far from the starting structure.", "Through its 10 F, Ba1 shares faces with 1 Ba and 1 V, edges with 4 Ba, 1 Y and 3 V, and corners with 2 Ba, 2 Y and 2 V. Through its 10 F, Ba2 shares faces with 1 Ba and 1 V, edges with 2 Ba, 1 Y and 2 V, and corners with 4 Ba, 2 Y and 3 V. Through its 7 F, Y shares edges with 2 Ba and 2 V, and corners with 4 Ba, 2 Y and 2 V. Through its 6 F, V1 shares edges with 3 Ba, 2 Y and 1 V, and corners with 3 Ba and 1 V (V–F–V 124°). Through its 6 F, V2 shares faces with 2 Ba, edges with 2 Ba and 1 V, and corners with 2 Ba, 2 Y and 1 V (V–F–V 124°).", "No other structure of this formula was found to lie lower.", "Its opposed V moments are equal, as in an antiferromagnet, and it counts as ferrimagnetic only because no symmetry relates their sites.", "Occupations of the d shells' natural orbitals, out of 1 for each spin, with U = 1 eV on V: V1, majority 1.00, 0.99, 0.98, 0.12, 0.10 and minority 0.10, 0.09, 0.04 × 2, 0.03; V2, majority 0.99 × 3, 0.12, 0.09 and minority 0.11, 0.08, 0.04 × 2, 0.03.", "The band gap is direct, at Γ. Both edges of the gap belong to the spin of the positive moments. The valence bands are as high at L, to within 0.01 eV."]}, "run_times": {"relaxation_and_ground_state": ["The learned potential PET-OMat, first guess at the structure, which DFT may not use (48 atoms): 30 s on 4 vCPUs (AMD EPYC).", "r²SCAN+U single point, 27 runs (spin-polarised): from 9 s (48 atoms, 9 k-points, light settings) to 4.2 min (48 atoms, 72 k-points) on 16 vCPUs, summing to 27 min.", "r²SCAN+U single point (48 atoms, 9 k-points, light settings): 53 s on 4 vCPUs (Intel Xeon).", "r²SCAN+U relaxation, 2 runs (48 atoms, spin-polarised, 7 steps): 60 s (9 k-points) and 74 s (18 k-points) on 16 vCPUs (Intel Xeon).", "r²SCAN+U single point with band energies, 2 runs (48 atoms, 72 k-points, spin-polarised): 3.6 min (bands at 57 k-points) and 5.2 min (bands at 108 k-points) on 16 vCPUs (AMD EPYC).", "Together these used 10 vCPU-hours."]}}